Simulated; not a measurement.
{"film": "amorphous InGaZnO₄", "defect": "an oxygen vacancy", "method": "Plane-wave PAW DFT in VASP 6.6.1, with the potentials In_d, Ga_d_GW, Zn, O and H, at 450 eV, in a periodic amorphous cell of about 72 metal atoms, made self-consistent at the one k-point (¼, ¼, ¼). Each run begins with a rough one in PBEsol, which in a charged cell gives a BRMIX warning, as it starts from neutral atoms. Every run is a single point at a structure that r²SCAN relaxed in our DFT code, in a cell that a learned potential had quenched. A defect's structure is a minimum from a search about one site. It needn't be the lowest there, nor its charge the stable one. The cell has one defect for about 100 O, and a uniform background cancels any charge. Its O are matched to the perfect film's by the least movement, which also names any vacant site, and a distance from the defect is from the nearest of that site and its H. r²SCAN and LAK are meta-GGAs, and HSE06 is a screened hybrid. A quadrupole coupling, as NMR sees it, is C_Q = eQV_zz/h, where V_zz is the largest principal value in size of the electric field gradient at the nucleus, with the atoms at rest and no spin. η is that tensor's asymmetry, from 0 to 1, and near 1 the sign of C_Q means little. Q is 2.85783 for ²H, −25.58 for ¹⁷O, 772 for ¹¹⁵In, 107 for ⁷¹Ga and 122 for ⁶⁷Zn, in mb (Pyykkö, Mol. Phys. 116, 1328, 2018), the last good to 8%. The cores are frozen, so their polarisation is left out. The atoms described are any H, any hydroxyl's O, the nearest metal to any H on metal and, where electrons are trapped, the nearby metal or pair of metals whose spheres gain most s electrons in r²SCAN. Beside an H, those must also match the metals that hold the electrons in our DFT code. If that leaves no O or no metal, the most changed one is added, which is that within 4 Å whose 1s level the defect moves most, up or down. In, Ga and Zn count as bonded to O within 2.65, 2.35 and 2.5 Å, and to H within 2.45, 2.2 and 2.25, and H to O within 1.3.", "film's_making": "The film is modelled by 8 cubic, periodic and stoichiometric cells of 168 atoms, with no surface and no hydrogen of their own. A learned potential cooled each from a melt, at 10 K/ps from 1,900 to 700 K, at no pressure. r²SCAN relaxed the cells to zero pressure, though a cube keeps a shear stress of about 1 GPa, and aged them: it put a vacancy (neutral, and +2) or a proton at each O, or a hydride beside each metal atom, relaxed, undid that and relaxed again, and kept any form that was over 0.04 eV lower with no O–O or metal–metal bond. A wider search can still find lower ones. A sputtered or ALD film isn't made so, and its structure may differ.", "known_errors": "Against PySCF's r²SCAN with all electrons in 11 small molecules, the gradients at In, Ga and Zn were on average 10 to 12% too small with the usual potentials, and 2 to 4% with semicore ones, which free the next s and p shells. With either they were about 4% too small at O, and 3% too large at H. In four cells of amorphous InGaZnO₄, semicore potentials raised In's by 10%, Ga's by 9% and Zn's by 4%. No value here is corrected for that. In five defects' cells with the usual potentials, a cutoff of 600 eV or four k-points moved an element's in r²SCAN by under 1% on average. No larger cell was tried, and no second code has repeated a film.", "lab_check": "Against seven measured couplings of Zn, Ga and O in crystalline oxides and hydroxides, r²SCAN's median miss was 20%, which misses our bar of 15%, LAK's 20% and HSE06's 18%. r²SCAN's were 20 to 26% too small at three Ga, 43% at the one Zn, and up to 17% too large at three O. With semicore potentials, which we tried afterwards, its median miss was 18%. We found none at In or H, or in a film.", "series": "Quadrupole couplings: oxygen vacancies in amorphous InGaZnO₄", "cell": {"name": "cell 8, site 111", "atoms_with_no_defect": "In24 Ga24 Zn24 O96", "side_Å": 12.92, "film's_density_g/cm³": 5.84}, "charge": "+2", "metals_about_the_vacant_site_in_the_perfect_film": "In2Zn2", "atoms_within_4_Å_of_the_defect_or_described_below,_by_their_numbers_in_this_cell,_xyz_in_Å": "the vacant site: 0.00 0.00 0.00; O 157: -0.62 -1.90 0.66; Zn 51: 2.08 -0.68 -0.10; In 5: 0.15 2.34 0.35; In 19: -1.99 -0.45 1.31; O 79: -1.56 1.60 1.39; O 110: -1.30 2.04 -1.27; Ga 32: 0.41 -2.02 2.20; O 135: 2.12 -1.45 1.68; O 78: -0.42 -0.57 2.99; O 158: 3.04 0.92 -0.28; O 130: 2.27 -1.57 -1.75; O 115: -0.16 -0.26 -3.34; O 151: 1.45 2.17 2.12; Zn 55: 0.99 0.71 3.24; Zn 64: -1.36 -3.19 -0.59; In 12: -0.02 2.03 -2.97; Zn 48: 1.80 -0.34 -3.19; O 82: -3.65 -0.91 0.19; O 91: 1.36 3.40 -0.89; O 152: 2.12 1.59 -2.97", "about_this_form": ["The film doesn't go back once this defect is undone, so its changes include a lasting rearrangement."], "nuclei": [{"nucleus": "¹⁷O of atom 79", "is": "the most changed O within 4 Å", "neighbours_(and_how_many_O_each_metal_has)": "In at 2.09 Å (5 O), In at 2.10 Å (5 O), In at 2.14 Å (5 O)", "from_the_defect_Å": 2.63, "in_the_perfect_film": "In at 2.07 Å (5 O), In at 2.14 Å (6 O), In at 2.17 Å (6 O)", "moved_from_there_Å": 0.24, "in_the_perfect_film_in_r²SCAN": {"C_Q_MHz": 3.07, "η": 0.56}, "C_Q_MHz": {"r²SCAN": 4.13, "LAK": 3.8, "HSE06": 4.33}, "η": {"r²SCAN": 0.27, "LAK": 0.28, "HSE06": 0.29}}, {"nucleus": "⁶⁷Zn of atom 51", "is": "the most changed metal within 4 Å", "neighbours": "O at 1.88, 1.89 and 1.94 Å; nearest metal Zn at 2.84 Å", "from_the_defect_Å": 2.19, "in_the_perfect_film": "O at 1.90, 1.96, 1.99 and 2.01 Å; nearest metal Zn at 3.03 Å", "moved_from_there_Å": 0.25, "in_the_perfect_film_in_r²SCAN": {"C_Q_MHz": -12.8, "η": 0.39}, "C_Q_MHz": {"r²SCAN": 50.9, "LAK": 51.8, "HSE06": 51.5}, "η": {"r²SCAN": 0.06, "LAK": 0.06, "HSE06": 0.06}}], "other_atoms_within_4_Å": {"columns": "the atom (and its neighbours), its distance from the defect in Å, C_Q in MHz in the perfect film in r²SCAN, the same here in r²SCAN, LAK and HSE06, and η here in r²SCAN", "rows": ["O 157 (InGaZn) 2.11 4.71 3.55 3.18 3.80 0.50", "In 5 (5 O, was 6 O) 2.37 -187 332 327 355 0.82", "In 19 (5 O, was 6 O) 2.43 139 161 157 171 0.17", "O 110 (In3Zn) 2.73 4.19 4.78 4.24 5.14 0.27", "Ga 32 (4 O) 3.01 11.8 -11.4 -11.4 -11.9 0.41", "O 135 (Ga2Zn) 3.07 4.07 4.51 4.20 4.66 0.45", "O 78 (In2GaZn) 3.08 2.75 2.99 2.81 3.12 0.73", "O 158 (InZn2) 3.19 5.09 5.96 5.63 6.16 0.61", "O 130 (Zn4) 3.27 1.60 2.82 2.61 2.93 0.64", "O 115 (InZn3) 3.36 0.58 4.24 3.82 4.47 0.28", "O 151 (In3Zn) 3.36 2.16 2.03 1.93 2.04 0.75", "Zn 55 (4 O) 3.46 37.4 33.0 33.5 33.6 0.49", "Zn 64 (4 O) 3.52 21.3 14.9 15.2 15.1 0.15", "In 12 (5 O, was 6 O) 3.60 -240 238 236 249 0.41", "Zn 48 (4 O) 3.67 16.9 9.2 9.3 9.6 1.00", "O 82 (In2Ga) 3.76 4.82 4.78 4.37 5.09 0.43", "O 91 (In3, was In4) 3.77 2.69 3.35 3.12 3.54 0.91", "O 152 (In2Zn2) 3.98 -1.13 -2.35 -2.35 -2.41 0.25"]}, "run_times": ["r²SCAN ground state, with core levels and field gradients, in VASP, 2 runs (167 to 168 atoms): 492 to 968 s each on 16 vCPUs (AMD EPYC, Intel Xeon).", "LAK ground state, with core levels and field gradients, in VASP (167 atoms): 643 s on 16 vCPUs (Intel Xeon).", "HSE06 ground state, with core levels and field gradients, in VASP (167 atoms): 2,711 s on 16 vCPUs (Intel Xeon)."]}